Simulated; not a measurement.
{"formula": "Mg2ZrS4", "space_group": "Cmcm", "property": "spin–orbit splittings at the band edges", "method": {"name": "r²SCAN with spin–orbit coupling", "program": "dft", "known_error": "In our tests on 11 semiconductors with no atom heavier than tellurium, r²SCAN's split-off energies were typically 5% under the measured ones (in Carrier and Wei, arXiv:cond-mat/0403409), while its gaps are usually too narrow, and its spin splittings have had only one test against measurement (Sakano et al., arXiv:1205.3005)."}, "notes": ["The bands, and so the gap, were made self-consistent with spin–orbit coupling, with no atom moved.", "The crystal has an inversion, which with time reversal keeps every level twofold, so no band's spins are split.", "Coordinates of k are in the reciprocal axes of the conventional cell."], "structure": {"cell": {"a": 3.554, "b": 12.147, "c": 12.218}, "sites": [["Mg", "8f", 0, 0.3749, 0.0656], ["Zr", "4c", 0, 0.1226, 0.25], ["S", "4a", 0, 0, 0], ["S", "4c", 0, 0.4695, 0.25], ["S", "8f", 0, 0.2796, 0.6214]], "relaxed_in": "r²SCAN", "starting_structure": "a calculated one from the Alexandria database"}, "values": {"r²SCAN_gap_without_the_coupling_eV": 0.67, "r²SCAN_gap_with_the_coupling_eV": 0.67, "valence_top_at": "near k = (0.06, 0.02, 0)", "conduction_bottom_at": "zone-boundary point k = (0, 1, 0)", "valence_spin_splitting_meV": 0, "valence_spin_splitting_coefficient_α_eV_Å": 0, "conduction_spin_splitting_meV": 0, "conduction_spin_splitting_coefficient_α_eV_Å": 0}, "ground_state": {"method": "r²SCAN", "program": "dft", "energy_above_hull_meV_per_atom": 67, "magnetic_order": "none"}, "notes_on_the_results": {"notes": ["Without the coupling, neither edge is a threefold level that lies clear of the other bands, so no split-off energy is given.", "The remaining notes are on the crystal's structure and ground state.", "At its size, the gap in r²SCAN is typically 20 to 40% too narrow, by our tests, and can be under half the real one."]}, "run_times": {"this_property": ["r²SCAN+SOC single point with band energies (14 atoms, 80 k-points, with a search for the band edges over many further k-points): 14 s on 16 vCPUs (AMD EPYC)."]}}